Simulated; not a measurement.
{"formula": "La3AsSe6", "space_group": "Cmc2_1", "property": "electric field gradients and quadrupole couplings", "method": {"name": "r²SCAN+rVV10", "program": "dft", "known_error": "In our tests on 74 crystals, 83 quadrupole couplings of various elements lay typically 10% from the measured ones, and within 25% four times in five, though small ones can be far off."}, "notes": ["The gradients are for atoms at rest. Vzz is the tensor's principal value of largest size. A coupling is the size of eQVzz/h, for the isotope's tabulated quadrupole moment Q (Stone, IAEA, INDC(NDS)-0833, 2021). A site's number counts its element's sites in the structure's order.", "The remaining notes are on the crystal's structure and ground state.", "The gap in r²SCAN+rVV10 is typically 20 to 30% too narrow, by our tests."], "caution": "Some of these results are doubtful; see the notes after them.", "structure": {"cell": {"a": 11.46, "b": 14.2, "c": 7.429}, "sites": [["La", "4a", 0, 0.1032, 0], ["La", "8b", 0.1857, 0.3997, 0.0749], ["As", "4a", 0, 0.3184, 0.6404], ["Se", "4a", 0, 0.2779, 0.2288], ["Se", "4a", 0, 0.4749, 0.8048], ["Se", "8b", 0.1617, 0.0242, 0.2876], ["Se", "8b", 0.1635, 0.2428, 0.7862]], "relaxed_in": "r²SCAN+rVV10", "starting_structure": "a calculated one from the Alexandria database"}, "values": {"sites": {"La1": {"Vzz_1e21_V_per_m2": -5.84, "asymmetry": 0.06, "isotope": "139La", "quadrupole_coupling_size_MHz": 29.1, "highest_NQR_line_MHz": 6.23}, "La2": {"Vzz_1e21_V_per_m2": -11.3, "asymmetry": 0.79, "isotope": "139La", "quadrupole_coupling_size_MHz": 56.1, "highest_NQR_line_MHz": 11.2}, "As": {"Vzz_1e21_V_per_m2": -8.02, "asymmetry": 0.51, "Vzz_axis": "at 55° to its shortest bond (to Se)", "isotope": "75As", "quadrupole_coupling_size_MHz": 60.3, "highest_NQR_line_MHz": 31.5}, "Se1": {"Vzz_1e21_V_per_m2": 7.77, "asymmetry": 0.13}, "Se2": {"Vzz_1e21_V_per_m2": 28.0, "asymmetry": 0.03}, "Se3": {"Vzz_1e21_V_per_m2": -1.45, "asymmetry": 0.92}, "Se4": {"Vzz_1e21_V_per_m2": 35.1, "asymmetry": 0.17}}}, "ground_state": {"method": "r²SCAN+rVV10", "program": "dft", "energy_above_hull_meV_per_atom": 101, "magnetic_order": "none"}, "notes_on_the_results": {"notes": ["By Löwdin's projections, As's p orbital along the axis of Vzz holds 1.02 electrons, and the two across it 0.86 each on average. These counts move charge from anions to cations, so they compare only between sites with like neighbours, and to about 0.03 electron. In our tests an imbalance of under 0.2 electron followed the gradient poorly.", "Where the asymmetry is near 1, Vzz's sign and axis say little."]}, "run_times": {"this_property": ["r²SCAN+rVV10 single point with electric field gradients (20 atoms, 72 k-points): 28 s on 16 vCPUs (AMD EPYC).", "r²SCAN+rVV10 single point (20 atoms, 72 k-points): 41 s on 16 vCPUs (AMD EPYC).", "Together these used 18 vCPU-minutes."]}}